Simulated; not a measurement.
{"formula": "CoCl2·H2O", "space_group": "Pna2_1", "property": "surface energy and band edges", "of": {"face": "(1 1 0)", "terminations": ["H, with H at 0.27 Å and O at 0.50 Å beneath it as cut", "Cl, with H at 0.66 Å beneath it as cut"]}, "method": {"name": "r²SCAN+U+rVV10 (U = 2.3 eV on Co) on a slab, with HSE06 for the band edges that are marked so", "program": "dft", "known_error": "Magnets with a gap are untested, and on ten faces of other crystals ionisation energies were on average 0.8 eV too low in r²SCAN and 0.4 eV off in HSE06, and up to 1.7 and 1.1 too low. No slab in those tests had a U."}, "notes": ["The slab was started in the crystal's magnetic order, and no other was tried at the face.", "The band edges are the crystal's own, and leave out the face's states in the gap, which either side may hold.", "Layers, chains or molecules can stay where the learned potential left them, with forces under the limit, so the outer atoms' moves are unsure.", "The moments are sizes, for each element's outermost atoms, however deep those lie. Each is within a sphere whose radius is about 0.4 of its atom's shortest bond, so a change in that bond at the face changes the value by that alone.", "The cut breaks 2.0 Co–O (2.00 Å) bonds per nm², besides 8.1 H–Cl (2.21 Å) contacts, for the two new faces together.", "The slab's two sides differ, so its energy and stress are their means, and any pair of numbers is in the order of the terminations.", "The slab is bare and stoichiometric. A learned potential (PET-OMat) chose its cut and starting positions, from which r²SCAN+U+rVV10 relaxed it, with its middle held. A reconstruction may have been missed.", "The remaining notes are on the crystal's structure and ground state.", "In our tests on five chlorides and bromides, the gap in r²SCAN with a U was up to 1.5 eV too narrow.", "r²SCAN+U+rVV10 can choose the wrong magnetic order, or give one to a crystal that really has none.", "With a U, an order of the d orbitals can distort a crystal far more than it really does."], "caution": "Some of these results are doubtful; see the notes after them.", "values": {"mean_surface_energy_J_per_m2": 0.33, "ionisation_energy_eV": [6.63, 7.71], "electron_affinity_eV": [3.42, 4.51], "ionisation_energy_hse06_eV": [7.13, 8.23], "electron_affinity_hse06_eV": [2.83, 3.93], "filled_surface_states_above_valence_top_eV": 0.86, "empty_surface_states_below_conduction_bottom_eV": 0.48, "mean_tensile_surface_stress_averaged_over_directions_N_per_m": 0.1, "outer_atoms_move_out_from_slab_middle_A": [{"H": -0.33}, {"Cl": 0.03}], "moment_within_spheres_of_topmost_atoms_μB": [{"Co": 2.6}, {"Co": 2.63}], "their_moment_within_spheres_in_the_crystal_μB": [{"Co": 2.55}, {"Co": 2.55}]}, "structure": {"cell": {"a": 8.766, "b": 11.14, "c": 3.503}, "sites": [["Co", "4a", 0.179, 0.0206, 0], ["O", "4a", 0.1646, 0.6513, 0.4928], ["H", "4a", 0.0549, 0.6402, 0.5158], ["H", "4a", 0.1899, 0.7362, 0.5119], ["Cl", "4a", 0.0316, 0.1281, 0.4977], ["Cl", "4a", 0.1892, 0.4101, 0.0025]], "relaxed_in": "r²SCAN+U+rVV10 (U = 2.3 eV on Co)", "starting_structure": "a measured one from the Crystallography Open Database", "slab": {"atoms": 72, "thickness_A": 20.7, "surface_cell": {"a": 3.5, "b": 14.18, "gamma": 90.0}}}, "ground_state": {"method": "r²SCAN+U+rVV10", "program": "dft", "energy_above_hull_meV_per_atom": 0, "magnetic_order": "antiferromagnetic"}, "notes_on_the_results": {"notes": ["Relaxing forms new O–H bonds of 0.97 Å.", "It moves H atoms by up to 2.4 Å, so the values are of a face that has rearranged, and may no longer end as it was cut.", "In HSE06 the crystal and the slab may have their open shells in different states, so its band edges are less sure.", "In the slab's middle, the orbitals that have a U started from the crystal's own filling. Near its faces they went on from a thinner slab's, which had started from that too. The free atoms were slightly shaken. Some or all of the outer Co ions ended in another filling than the crystal's. The outer ions' other fillings weren't searched, and one may lie lower.", "The remaining notes are on the crystal's structure and ground state.", "The crystal's relaxation began in space group Pnma with 24 atoms in the primitive cell, and didn't keep that symmetry."]}, "run_times": {"this_property": ["The learned potential PET-OMat, first guess at the structure, which DFT may not use (24 atoms): 9 s on 4 vCPUs (Intel Xeon).", "The learned potential PET-OMat, screening and relaxations of candidate slabs, 3 runs (at most 96 atoms): from 2.9 min (1 face) to 8.1 min (13 faces) on 16 vCPUs, summing to 17 min.", "r²SCAN+U+rVV10 single point, 15 runs (spin-polarised): from 12 s (24 atoms, 18 k-points, cell with vacuum) to 4.6 min (72 atoms, 12 k-points, cell with vacuum) on 16 vCPUs, summing to 16 min.", "r²SCAN+U+rVV10 relaxation in a fixed cell, 10 runs (spin-polarised): from 57 s (48 atoms, 10 k-points, cell with vacuum, 7 steps) to 17 min (72 atoms, 10 k-points, cell with vacuum, 15 steps) on 16 vCPUs, summing to 51 min.", "r²SCAN+U+rVV10 single point with band energies, 5 runs (spin-polarised): from 12 s (24 atoms, 24 k-points, bands at 1 k-point) to 7.0 min (72 atoms, 12 k-points, bands at 29 k-points, cell with vacuum) on 16 vCPUs (Intel Xeon), summing to 15 min.", "HSE06 single point with band energies (24 atoms, 24 k-points, bands at 2 k-points, spin-polarised): 2.5 min on 16 vCPUs (Intel Xeon).", "HSE06 single point, 3 runs (spin-polarised, cell with vacuum): from 3.2 min (24 atoms, 8 k-points) to 9.2 min (48 atoms, 4 k-points) on 16 vCPUs (Intel Xeon), summing to 16 min.", "Together these used 31 vCPU-hours.", "These runs were for 4 cuts of its faces together."]}}